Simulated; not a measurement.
{"formula": "YCu2Ge2", "space_group": "I4/mmm", "property": "core-level shift in X-ray photoemission", "of": {"line": "Y 3d", "reference": "yttrium, in space group 194"}, "method": {"name": "r²SCAN without spin–orbit coupling, with a core electron lifted to the Fermi level on one atom in a supercell of 40 atoms, and the valence electrons relaxed (ΔSCF). Our own script subtracts the reference crystal's result", "program": "VASP 6.6.1", "known_error": "In our tests on 43 lines of metals it missed the measured shifts by 0.3 eV on average, and Pd's and Pt's in intermetallics were about 0.6 too high."}, "notes": ["A positive shift is a higher binding energy than the reference's. The initial-state part is from the level's depth in the ground state, and the screening part is positive where the hole is screened less well than in the reference. Satellites, vibrations and surfaces are left out.", "The level's depth is from the crystal's own cell, and the screening part from two runs of the supercell with the same settings, with the hole and without. There the hole's atom is a species of its own, and the others may have softer PAW files.", "The reference was calculated at its measured structure."], "values": {"binding_energy_from_the_fermi_level_eV": 156.47, "binding_energy_shift_eV": 0.67, "initial_state_part_eV": 0.43, "screening_part_eV": 0.24, "counted_from": "the Fermi level", "reference_counted_from": "the Fermi level"}, "structure": {"cell": {"a": 4.033, "c": 10.257}, "sites": [["Y", "2a", 0, 0, 0], ["Cu", "4d", 0, 0.5, 0.25], ["Ge", "4e", 0, 0, 0.3805]], "relaxed_in": "r²SCAN", "starting_structure": "a calculated one from the Materials Project"}, "ground_state": {"method": "r²SCAN", "program": "our DFT code", "energy_above_hull_meV_per_atom": 0, "magnetic_order": "none"}, "run_times": {"this_property": ["VASP, r²SCAN ground state with its core levels, 2 runs: 54 s (2 atoms, 3,888 k-points) and 58 s (5 atoms, 1,125 k-points) on 16 vCPUs.", "VASP, r²SCAN ΔSCF core-level binding energy from a ground state and a core-hole run, 2 runs: 9.4 min (36 atoms, 3×3×3 k-mesh) and 17 min (40 atoms, 32 k-points) on 16 vCPUs (AMD EPYC).", "Together these used 7.4 vCPU-hours.", "Its runs, timed or not, include those on its reference."]}}